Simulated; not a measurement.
{"formula": "Sc2ZrCo2", "space_group": "C2/c", "property": "plasma frequency and Fermi velocity", "method": {"name": "r²SCAN", "program": "The DFT code and BoltzTraP2 26.3.1", "known_error": "In our tests on 28 metals, its plasma frequencies missed the measured ones by 13% in the median and were mostly too high, most of all in the magnets Fe and FeSn, at 1.7 and 2.6 times the measured."}, "notes": ["BoltzTraP2 interpolated the bands from 5042 irreducible k-points. The sums over the Fermi surface are at 300 K, without spin–orbit coupling. The plasma frequency is Drude's, unscreened. All electrons are taken to have one mean free path λ, which isn't calculated. Correlations that make electrons heavier are left out.", "These are the figures of the magnetic order that is given, and can change much with that order.", "The remaining notes are on the crystal's structure and ground state.", "r²SCAN puts the magnetic metals Cr, Fe and Co too low in energy beside many of their compounds, so one that has been made can seem unstable, most of all where that element is among its competing phases."], "caution": "The crystal's structure or ground state is in some doubt; see the notes after the results.", "values": {"plasma_frequency_eV": 2.48, "rms_fermi_velocity_1e5_m_per_s": 2.31, "resistivity_times_mean_free_path_1e-16_ohm_m2": 19.6, "lowest_plasma_frequency_eV": 2.16, "highest_plasma_frequency_eV": 2.95, "resistivity_times_mean_free_path_along_best_axis_1e-16_ohm_m2": 14.5, "resistivity_times_mean_free_path_along_worst_axis_1e-16_ohm_m2": 25.0}, "structure": {"cell": {"a": 9.501, "b": 5.261, "c": 7.332, "beta": 103.76}, "sites": [["Sc", "8f", 0.1498, 0.1439, 0.1493], ["Zr", "4e", 0, 0.6319, 0.25], ["Co", "8f", 0.1456, 0.3431, 0.4981]], "relaxed_in": "r²SCAN", "starting_structure": "a calculated one from the Alexandria database"}, "ground_state": {"method": "r²SCAN", "program": "dft", "energy_above_hull_meV_per_atom": 151, "magnetic_order": "antiferromagnetic", "kind_of_order_is_decided_in_this_method": false}, "notes_on_the_results": {"notes": ["The plasma frequency is 2.95 eV at 4° from a, 2.26 along b and 2.16 at 4° from the normal to the ab plane, with a root mean square of 2.48. On their own k-mesh, these sums have 0.78 states per eV and atom at the Fermi level.", "The resistivity times λ is 14.5 × 10⁻¹⁶ Ω m² at 5° from a, 22.9 along b and 25.0 at 5° from the normal to the ab plane, with a harmonic mean of 19.6.", "The remaining notes are on the crystal's structure and ground state.", "The magnetic order is undecided, since the lowest states are too close to rank with confidence. DFT often gives a metal weak moments that the real one lacks, so this one's may not be real."]}, "run_times": {"this_property": ["r²SCAN single point with band energies, 17 runs (10 atoms, 480 k-points, spin-polarised): from 53 s (bands at 201 k-points) to 2.6 min (bands at 630 k-points) on 16 vCPUs, summing to 23 min.", "BoltzTraP2, band interpolation and Boltzmann transport, 3 runs (10 atoms, 14 bands): from 5 s (201 irreducible k-points) to 12 s (1,604 irreducible k-points) on 4 vCPUs (Intel Xeon), summing to 22 s.", "BoltzTraP2, band interpolation and Boltzmann transport (10 atoms, 14 bands, 5,042 irreducible k-points): 55 s on 32 vCPUs (AMD EPYC).", "Together these used 6.6 vCPU-hours."]}}